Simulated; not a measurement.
{"pair": "Os–Hg", "atomic_numbers": [76, 80], "series": ["Short-range repulsion between Os and another atom", "Short-range repulsion between Hg and another atom"], "about": "The energy of two neutral atoms as they're pushed together, over that of the separate atoms in the same method. It sets how an ion scatters and slows in plasma etching, sputtering and implantation. Each value is that of the lowest electronic state found with the nuclei at rest. A real collision can be too fast to stay in that state, and can eject electrons, and in a solid the neighbours change the last few eV.", "method": "All-electron calculations in PySCF, spin-unrestricted, with scalar relativity (spin-free X2C), Gaussian nuclei, density fitting and no spin–orbit coupling. The basis is Dyall's uncontracted all-electron triple-zeta one, to which we added even-tempered diffuse functions, and d and f functions in its gaps. It has no counterpoise correction. Of the functionals, r²SCAN is the main one, and only ωB97M-V has a term for dispersion.", "search": "At each distance r²SCAN searched the spins and the numbers of filled σ, π, δ and φ orbitals, in the like double-zeta basis, with real orbitals and the symmetry C2v. It moved one electron at a time, tried the neighbouring distances' configurations and orbitals, and tried opposite spins on the two atoms. The other methods ranked up to twelve of its configurations within 2 eV of its lowest, in that basis. Its own lowest few and each of theirs were then run in the triple-zeta basis, where each method gives its lowest. They all start from r²SCAN's orbitals, so they can miss a state that it puts higher or lacks, as where Hartree–Fock would part the two spins further, or slide into another of the same symmetry. No solution's stability was tested, so one may be a saddle point, and too high. For each free atom, up to eight within 2 eV were run in every method. A d-block atom was also run from every high-spin filling of its s and d orbitals, and of their hybrids. Under about 100 eV, Hartree–Fock then made a like search of its own for the pair, and gives the lower of its two results. MP2 and CCSD(T) weren't run on that search's states.", "correlated_methods": "CCSD(T) is unrestricted MP2 in the triple-zeta basis, plus the difference between CCSD(T) and MP2 in the double-zeta one, without its highest empty orbitals. For the pair it's the lowest over the configurations that are lowest in r²SCAN, ωB97M-V or MP2. A run with an amplitude over 0.6 has broken down, and isn't counted, for the pair or for an atom. CCSD(T) also needs the same Hartree–Fock determinant in both bases. So under 100 eV it isn't given where a jump in the difference between their MP2 correlation energies suggests otherwise, as at about 0.2% of points. MP2 and CCSD(T) correlate the outer 20 of the 156 electrons, and are given only at distances where a gap still lies between those and the rest. In MP2 tests of four heavy pairs that freeze shallow shells, that raised the repulsion by up to 4% at 20 to 110 eV, and by up to 16% at a few eV.", "formulas": "ZBL, Kr–C and Molière aren't calculations of this pair. They're the general screened Coulomb formulas that simulators of sputtering and implantation use, with the last two on Firsov's screening length, as in SDTrimSP's manual (Mutzke et al., report IPP 2019-02).", "numerical_checks": "A sample of 89 pairs was searched again, about twice as widely. Atoms with open d shells are the hardest to search, and there is one such atom in 39 of those pairs, and two in 14. Of the sample's 1845 distances, the second search was over 0.05 eV lower at 5 (at worst by 0.08 eV, for Mg–La at 2.2 Å, or 4% of its energy of 2.11 eV), and the first at 4 (at worst by 0.12 eV, for Br–Zr at 2 Å, or 7.1% of its energy of -1.67 eV). At 24 test geometries of 12 pairs, a much finer grid, exact integrals on the same density, and dropping fewer nearly dependent functions each moved r²SCAN's repulsion by at most 0.004 eV, and at most 0.7%.", "lab_check": "This sort of pair hasn't been checked against measurements, which we have only for pairs of noble gases. Pairs of noble gases missed our check against 26 curves of 14 pairs, which were fitted to the scattering of fast beams between 1954 and 1974, and mostly come from one review (Leonas, Sov. Phys. Usp. 15, 266 (1973)). At the middles of those curves, from 0.4 to 78 eV, r²SCAN's closest approach is off by a mean 5.4% (the mark was 5%, the signed mean is +3.7% and the worst 13%), CCSD(T)'s by 5.4% and the ZBL formula's by 9.7%. In its changes between pairs, of a mean 0.61 Å, r²SCAN is off by 21% (the mark was a third), with the right sign in 219 of the 222 over 0.1 Å.", "doubts": ["All the methods lack spin–orbit coupling, which is strong in Os. In rough tests of six pairs with W, Pt, Pb or Bi (smeared r²SCAN without spin, in the double-zeta basis), it raised the repulsion by 8 to 48% at 2 to 5 eV, and moved it by up to 5% near 35 eV, and by at most 0.6% over 200 eV. So the last few eV are probably too low, and the free atom's spin needn't be the real one's.", "Some of these results are doubtful; see the notes after them."], "free_atoms_in_r²SCAN": {"Os": {"spin": 4, "highest_filled_level_eV": -5.02}, "Hg": {"spin": 0, "highest_filled_level_eV": -7.01}}, "energies_eV": [{"distance_Å": 0.45, "r²SCAN": 7973.0, "LDA": 7953.2, "PBE0": 7967.3, "ωB97M-V": 7971.6, "Hartree–Fock": 7979.3, "MP2": 7973.8, "CCSD(T)": 7975.0, "ZBL": 9247.6, "Kr–C": 7530.3, "Molière": 9689.9}, {"distance_Å": 0.5, "r²SCAN": 5539.9, "LDA": 5523.4, "PBE0": 5534.8, "ωB97M-V": 5538.1, "Hartree–Fock": 5542.3, "ZBL": 6616.2, "Kr–C": 5296.9, "Molière": 7003.8}, {"distance_Å": 0.6, "r²SCAN": 2853.9, "LDA": 2842.6, "PBE0": 2850.9, "ωB97M-V": 2853.3, "Hartree–Fock": 2855.0, "ZBL": 3570.7, "Kr–C": 2765.2, "Molière": 3774.1}, {"distance_Å": 0.7, "r²SCAN": 1587.4, "LDA": 1578.7, "PBE0": 1585.4, "ωB97M-V": 1587.1, "Hartree–Fock": 1589.6, "ZBL": 2032.4, "Kr–C": 1521.4, "Molière": 2094.4}, {"distance_Å": 0.8, "r²SCAN": 921.4, "LDA": 914.8, "PBE0": 920.2, "ωB97M-V": 921.5, "Hartree–Fock": 924.1, "ZBL": 1204.2, "Kr–C": 868.1, "Molière": 1186.9}, {"distance_Å": 0.9, "r²SCAN": 552.0, "LDA": 547.0, "PBE0": 551.4, "ωB97M-V": 552.3, "Hartree–Fock": 554.9, "ZBL": 737.1, "Kr–C": 508.1, "Molière": 683.3}, {"distance_Å": 1.0, "r²SCAN": 340.3, "LDA": 336.1, "PBE0": 339.8, "ωB97M-V": 340.5, "Hartree–Fock": 343.1, "MP2": 342.1, "CCSD(T)": 342.6, "ZBL": 463.9, "Kr–C": 303.0, "Molière": 398.4}, {"distance_Å": 1.1, "r²SCAN": 214.6, "LDA": 211.0, "PBE0": 214.3, "ωB97M-V": 214.9, "Hartree–Fock": 217.9, "MP2": 216.2, "CCSD(T)": 216.7, "ZBL": 299.3, "Kr–C": 183.2, "Molière": 234.6}, {"distance_Å": 1.2, "r²SCAN": 138.0, "LDA": 134.6, "PBE0": 137.9, "ωB97M-V": 138.4, "Hartree–Fock": 141.7, "MP2": 139.1, "CCSD(T)": 139.9, "ZBL": 197.4, "Kr–C": 111.9, "Molière": 139.3}, {"distance_Å": 1.3, "r²SCAN": 90.01, "LDA": 86.89, "PBE0": 90.06, "ωB97M-V": 90.57, "Hartree–Fock": 94.48, "MP2": 90.86, "CCSD(T)": 91.77, "ZBL": 132.8, "Kr–C": 68.95, "Molière": 83.27}, {"distance_Å": 1.4, "r²SCAN": 59.19, "LDA": 56.39, "PBE0": 59.44, "ωB97M-V": 59.99, "Hartree–Fock": 64.15, "MP2": 59.72, "CCSD(T)": 60.83, "ZBL": 91.01, "Kr–C": 42.76, "Molière": 50.09}, {"distance_Å": 1.5, "r²SCAN": 39.17, "LDA": 36.71, "PBE0": 39.56, "ωB97M-V": 40.14, "Hartree–Fock": 44.16, "MP2": 39.65, "CCSD(T)": 40.67, "ZBL": 63.36, "Kr–C": 26.67, "Molière": 30.28}, {"distance_Å": 1.6, "r²SCAN": 26.09, "LDA": 23.96, "PBE0": 26.54, "ωB97M-V": 27.06, "Hartree–Fock": 30.84, "MP2": 26.65, "CCSD(T)": 27.58, "ZBL": 44.74, "Kr–C": 16.71, "Molière": 18.39}, {"distance_Å": 1.8, "r²SCAN": 11.05, "LDA": 9.554, "PBE0": 11.46, "ωB97M-V": 11.97, "Hartree–Fock": 14.44, "MP2": 11.25, "CCSD(T)": 12.15, "ZBL": 23.11, "Kr–C": 6.64, "Molière": 6.857}, {"distance_Å": 2.0, "r²SCAN": 4.25, "LDA": 2.959, "PBE0": 4.605, "ωB97M-V": 4.88, "Hartree–Fock": 6.697, "MP2": 4.554, "CCSD(T)": 5.077, "ZBL": 12.39, "Kr–C": 2.672, "Molière": 2.589}, {"distance_Å": 2.2, "r²SCAN": 1.171, "LDA": 0.43, "PBE0": 1.491, "ωB97M-V": 1.872, "Hartree–Fock": 3.08, "MP2": 1.585, "CCSD(T)": 1.92, "ZBL": 6.826, "Kr–C": 1.086, "Molière": 0.988}, {"distance_Å": 2.4, "r²SCAN": -0.025, "LDA": -0.522, "PBE0": 0.246, "ωB97M-V": 0.534, "Hartree–Fock": 1.55, "MP2": 0.393, "CCSD(T)": 0.613, "ZBL": 3.835, "Kr–C": 0.445, "Molière": 0.38}, {"distance_Å": 2.6, "r²SCAN": -0.378, "LDA": -0.786, "PBE0": -0.155, "ωB97M-V": 0.059, "Hartree–Fock": 0.945, "MP2": 0.031, "CCSD(T)": 0.159, "ZBL": 2.186, "Kr–C": 0.184, "Molière": 0.147}], "closest_approach": {"about": "The turning point of a head-on collision with that energy in the centre-of-mass frame, by interpolating each method's energies.", "values": [{"energy_eV": 1, "distance_Å": {"r²SCAN": 2.219, "LDA": 2.134, "PBE0": 2.257, "ωB97M-V": 2.309, "Hartree–Fock": 2.573, "MP2": 2.273, "CCSD(T)": 2.318, "ZBL": 2.885, "Kr–C": 2.218, "Molière": 2.197}, "formulas'_errors_in_%_of_r²SCAN's_distance": {"ZBL": 30.0, "Kr–C": 0.0, "Molière": -1.0}, "of_the_methods_but_Hartree–Fock": {"spread_in_%_of_r²SCAN's_distance": 8.3, "against_ZBL": "all stop the atoms closer together"}}, {"energy_eV": 3, "distance_Å": {"r²SCAN": 2.062, "LDA": 1.998, "PBE0": 2.082, "ωB97M-V": 2.106, "Hartree–Fock": 2.207, "MP2": 2.084, "CCSD(T)": 2.111, "ZBL": 2.487, "Kr–C": 1.974, "Molière": 1.97}, "formulas'_errors_in_%_of_r²SCAN's_distance": {"ZBL": 20.6, "Kr–C": -4.2, "Molière": -4.5}, "of_the_methods_but_Hartree–Fock": {"spread_in_%_of_r²SCAN's_distance": 5.5, "against_ZBL": "all stop the atoms closer together"}}, {"energy_eV": 10, "distance_Å": {"r²SCAN": 1.822, "LDA": 1.791, "PBE0": 1.831, "ωB97M-V": 1.842, "Hartree–Fock": 1.896, "MP2": 1.827, "CCSD(T)": 1.846, "ZBL": 2.071, "Kr–C": 1.711, "Molière": 1.723}, "formulas'_errors_in_%_of_r²SCAN's_distance": {"ZBL": 13.7, "Kr–C": -6.1, "Molière": -5.4}, "of_the_methods_but_Hartree–Fock": {"spread_in_%_of_r²SCAN's_distance": 3.0, "against_ZBL": "all stop the atoms closer together"}}, {"energy_eV": 30, "distance_Å": {"r²SCAN": 1.566, "LDA": 1.548, "PBE0": 1.57, "ωB97M-V": 1.574, "Hartree–Fock": 1.607, "MP2": 1.571, "CCSD(T)": 1.579, "ZBL": 1.719, "Kr–C": 1.475, "Molière": 1.502}, "formulas'_errors_in_%_of_r²SCAN's_distance": {"ZBL": 9.8, "Kr–C": -5.8, "Molière": -4.1}, "of_the_methods_but_Hartree–Fock": {"spread_in_%_of_r²SCAN's_distance": 2.0, "against_ZBL": "all stop the atoms closer together"}}, {"energy_eV": 100, "distance_Å": {"r²SCAN": 1.275, "LDA": 1.268, "PBE0": 1.275, "ωB97M-V": 1.276, "Hartree–Fock": 1.286, "MP2": 1.277, "CCSD(T)": 1.279, "ZBL": 1.375, "Kr–C": 1.223, "Molière": 1.264}, "formulas'_errors_in_%_of_r²SCAN's_distance": {"ZBL": 7.8, "Kr–C": -4.1, "Molière": -0.9}, "of_the_methods_but_Hartree–Fock": {"spread_in_%_of_r²SCAN's_distance": 0.9, "against_ZBL": "all stop the atoms closer together"}}, {"energy_eV": 300, "distance_Å": {"r²SCAN": 1.027, "LDA": 1.024, "PBE0": 1.027, "ωB97M-V": 1.027, "Hartree–Fock": 1.029, "MP2": 1.029, "CCSD(T)": 1.029, "ZBL": 1.099, "Kr–C": 1.002, "Molière": 1.053}, "formulas'_errors_in_%_of_r²SCAN's_distance": {"ZBL": 7.1, "Kr–C": -2.4, "Molière": 2.6}, "of_the_methods_but_Hartree–Fock": {"spread_in_%_of_r²SCAN's_distance": 0.5, "against_ZBL": "all stop the atoms closer together"}}, {"energy_eV": 1000, "distance_Å": {"r²SCAN": 0.785, "LDA": 0.783, "PBE0": 0.784, "ωB97M-V": 0.785, "Hartree–Fock": 0.785, "ZBL": 0.837, "Kr–C": 0.774, "Molière": 0.831}, "formulas'_errors_in_%_of_r²SCAN's_distance": {"ZBL": 6.7, "Kr–C": -1.3, "Molière": 5.9}, "of_the_methods_but_Hartree–Fock": {"spread_in_%_of_r²SCAN's_distance": 0.2, "against_ZBL": "all stop the atoms closer together"}}, {"energy_eV": 3000, "distance_Å": {"r²SCAN": 0.592, "LDA": 0.591, "PBE0": 0.592, "ωB97M-V": 0.592, "Hartree–Fock": 0.592, "ZBL": 0.63, "Kr–C": 0.587, "Molière": 0.638}, "formulas'_errors_in_%_of_r²SCAN's_distance": {"ZBL": 6.4, "Kr–C": -0.9, "Molière": 7.9}, "of_the_methods_but_Hartree–Fock": {"spread_in_%_of_r²SCAN's_distance": 0.1, "against_ZBL": "all stop the atoms closer together"}}]}, "momentum_transfer_cross_section": {"about": "The classical scattering integral of 1 − cos θ over the impact area, at that energy in the centre-of-mass frame, by our own quadrature. A calculated curve counts only where it's positive, so the pair's attraction is left out. The nuclear stopping is the energy that the moving atom loses to one at rest, integrated over the impact area, and so is that area times half its loss in a head-on collision. It's for the elements' mean masses, and leaves out electronic stopping.", "values": [{"energy_eV": 100, "area_Å²": {"r²SCAN": 5.81, "LDA": 5.73, "PBE0": 5.81, "ωB97M-V": 5.82, "MP2": 5.82, "CCSD(T)": 5.85, "ZBL": 6.76, "Kr–C": 5.24, "Molière": 5.54}, "formulas'_errors_in_%_of_r²SCAN's_area": {"ZBL": 16.5, "Kr–C": -9.7, "Molière": -4.6}, "nuclear_stopping": {"Os on Hg": {"energy_in_the_laboratory_eV": 195, "eV_Å²": {"r²SCAN": 565.0, "ZBL": 659.0}}, "Hg on Os": {"energy_in_the_laboratory_eV": 205, "eV_Å²": {"r²SCAN": 596.0, "ZBL": 694.0}}}}, {"energy_eV": 300, "area_Å²": {"r²SCAN": 3.83, "LDA": 3.81, "PBE0": 3.83, "ωB97M-V": 3.83, "MP2": 3.84, "CCSD(T)": 3.84, "ZBL": 4.39, "Kr–C": 3.6, "Molière": 3.92}, "formulas'_errors_in_%_of_r²SCAN's_area": {"ZBL": 14.6, "Kr–C": -6.1, "Molière": 2.4}, "nuclear_stopping": {"Os on Hg": {"energy_in_the_laboratory_eV": 585, "eV_Å²": {"r²SCAN": 1120.0, "ZBL": 1280.0}}, "Hg on Os": {"energy_in_the_laboratory_eV": 616, "eV_Å²": {"r²SCAN": 1180.0, "ZBL": 1350.0}}}}, {"energy_eV": 1000, "area_Å²": {"r²SCAN": 2.29, "LDA": 2.28, "PBE0": 2.28, "ωB97M-V": 2.29, "ZBL": 2.6, "Kr–C": 2.21, "Molière": 2.51}, "formulas'_errors_in_%_of_r²SCAN's_area": {"ZBL": 13.8, "Kr–C": -3.2, "Molière": 9.9}, "nuclear_stopping": {"Os on Hg": {"energy_in_the_laboratory_eV": 1948, "eV_Å²": {"r²SCAN": 2230.0, "ZBL": 2530.0}}, "Hg on Os": {"energy_in_the_laboratory_eV": 2054, "eV_Å²": {"r²SCAN": 2350.0, "ZBL": 2670.0}}}}, {"energy_eV": 3000, "area_Å²": {"r²SCAN": 1.34, "LDA": 1.34, "PBE0": 1.34, "ωB97M-V": 1.34, "ZBL": 1.52, "Kr–C": 1.32, "Molière": 1.54}, "formulas'_errors_in_%_of_r²SCAN's_area": {"ZBL": 13.5, "Kr–C": -1.8, "Molière": 15.2}, "nuclear_stopping": {"Os on Hg": {"energy_in_the_laboratory_eV": 5845, "eV_Å²": {"r²SCAN": 3910.0, "ZBL": 4440.0}}, "Hg on Os": {"energy_in_the_laboratory_eV": 6163, "eV_Å²": {"r²SCAN": 4120.0, "ZBL": 4680.0}}}}]}, "electronic_states": {"about": "In r²SCAN. The screening is the energy as a share of the bare nuclei's repulsion. The spin is the excess of electrons with one spin over those with the other, or 2S. Where S² is well over S(S + 1), the determinant mixes several spin states, and its spin needn't be the true ground state's. Other methods' spins are given where their lowest configuration's differs. A dipole is positive if the second atom's end is. The next configuration's energy is over the lowest's, and is given only where one that was run lies within 1 eV. It has to differ in its numbers of σ, π, δ or φ electrons, or of doubly filled orbitals.", "values": [{"distance_Å": 0.45, "screening": 0.041, "electrons": "51 σ, 64 π, 32 δ, 9 φ", "spin": 2, "S²": 2.01, "highest_filled_level_eV": -3.69, "dipole_D": 0.28, "next_configuration_eV": 0.95, "starts_tried": 17}, {"distance_Å": 0.5, "screening": 0.0316, "electrons": "52 σ, 64 π, 32 δ, 8 φ", "spin": 0, "S²": 0.0, "highest_filled_level_eV": -4.8, "dipole_D": -1.43, "starts_tried": 9}, {"distance_Å": 0.6, "screening": 0.0196, "electrons": "52 σ, 64 π, 32 δ, 8 φ", "spin": 0, "S²": 0.61, "highest_filled_level_eV": -5.15, "dipole_D": -1.31, "next_configuration_eV": 0.35, "starts_tried": 13}, {"distance_Å": 0.7, "screening": 0.0127, "electrons": "52 σ, 64 π, 32 δ, 8 φ", "spin": 0, "S²": 0.27, "highest_filled_level_eV": -5.75, "dipole_D": -3.25, "spin_in_other_methods": {"Hartree–Fock": 2}, "next_configuration_eV": 0.12, "starts_tried": 14}, {"distance_Å": 0.8, "screening": 0.00842, "electrons": "53 σ, 63 π, 32 δ, 8 φ", "spin": 2, "S²": 2.01, "highest_filled_level_eV": -5.54, "dipole_D": -1.39, "spin_in_other_methods": {"LDA": 0}, "next_configuration_eV": 0.18, "starts_tried": 16}, {"distance_Å": 0.9, "screening": 0.00567, "electrons": "53 σ, 63 π, 32 δ, 8 φ", "spin": 2, "S²": 2.01, "highest_filled_level_eV": -5.21, "dipole_D": -1.29, "next_configuration_eV": 0.58, "starts_tried": 16}, {"distance_Å": 1.0, "screening": 0.00389, "electrons": "53 σ, 63 π, 32 δ, 8 φ", "spin": 2, "S²": 2.02, "highest_filled_level_eV": -4.92, "dipole_D": -1.57, "next_configuration_eV": 0.12, "starts_tried": 17}, {"distance_Å": 1.1, "screening": 0.0027, "electrons": "54 σ, 62 π, 32 δ, 8 φ", "spin": 2, "S²": 2.01, "highest_filled_level_eV": -5.18, "dipole_D": 1.12, "next_configuration_eV": 0.46, "starts_tried": 18}, {"distance_Å": 1.2, "screening": 0.00189, "electrons": "54 σ, 62 π, 32 δ, 8 φ", "spin": 2, "S²": 2.01, "highest_filled_level_eV": -5.33, "dipole_D": 0.12, "next_configuration_eV": 0.84, "starts_tried": 17}, {"distance_Å": 1.3, "screening": 0.00134, "electrons": "54 σ, 62 π, 32 δ, 8 φ", "spin": 2, "S²": 2.01, "highest_filled_level_eV": -5.14, "dipole_D": -0.31, "next_configuration_eV": 0.72, "starts_tried": 18}, {"distance_Å": 1.4, "screening": 0.000947, "electrons": "54 σ, 62 π, 32 δ, 8 φ", "spin": 2, "S²": 2.02, "highest_filled_level_eV": -4.84, "dipole_D": 0.19, "spin_in_other_methods": {"Hartree–Fock": 4}, "next_configuration_eV": 0.5, "starts_tried": 18}, {"distance_Å": 1.5, "screening": 0.000671, "electrons": "54 σ, 62 π, 32 δ, 8 φ", "spin": 2, "S²": 2.05, "highest_filled_level_eV": -4.68, "dipole_D": 0.81, "next_configuration_eV": 0.3, "starts_tried": 19}, {"distance_Å": 1.6, "screening": 0.000477, "electrons": "53 σ, 63 π, 32 δ, 8 φ", "spin": 2, "S²": 2.09, "highest_filled_level_eV": -4.34, "dipole_D": -0.2, "spin_in_other_methods": {"MP2": 0}, "next_configuration_eV": 0.0, "starts_tried": 23}, {"distance_Å": 1.8, "screening": 0.000227, "electrons": "53 σ, 64 π, 31 δ, 8 φ", "spin": 2, "S²": 2.04, "highest_filled_level_eV": -4.19, "dipole_D": -0.65, "spin_in_other_methods": {"Hartree–Fock": 4}, "next_configuration_eV": 0.1, "starts_tried": 24}, {"distance_Å": 2.0, "screening": 9.71e-05, "electrons": "54 σ, 63 π, 31 δ, 8 φ", "spin": 4, "S²": 6.04, "highest_filled_level_eV": -4.61, "dipole_D": 0.19, "spin_in_other_methods": {"LDA": 2, "PBE0": 2, "ωB97M-V": 2, "MP2": 2, "CCSD(T)": 2}, "next_configuration_eV": 0.07, "starts_tried": 24}, {"distance_Å": 2.2, "screening": 2.94e-05, "electrons": "54 σ, 63 π, 31 δ, 8 φ", "spin": 4, "S²": 6.04, "highest_filled_level_eV": -4.59, "dipole_D": 0.34, "spin_in_other_methods": {"LDA": 2}, "next_configuration_eV": 0.01, "starts_tried": 22}, {"distance_Å": 2.4, "screening": -6.94e-07, "electrons": "54 σ, 63 π, 31 δ, 8 φ", "spin": 4, "S²": 6.04, "highest_filled_level_eV": -4.48, "dipole_D": 0.51, "next_configuration_eV": 0.02, "starts_tried": 23}, {"distance_Å": 2.6, "screening": -1.12e-05, "electrons": "54 σ, 63 π, 31 δ, 8 φ", "spin": 4, "S²": 6.03, "highest_filled_level_eV": -4.41, "dipole_D": 0.67, "next_configuration_eV": 0.05, "starts_tried": 22}]}, "convergence_with_the_basis": [{"distance_Å": 0.6, "r²SCAN_eV": {"double_zeta": 2890.8, "triple_zeta": 2853.9, "quadruple_zeta": 2845.9}, "triple_over_quadruple_in_%": 0.3}, {"distance_Å": 1.0, "r²SCAN_eV": {"double_zeta": 347.7, "triple_zeta": 340.3, "quadruple_zeta": 336.8}, "triple_over_quadruple_in_%": 1.0}, {"distance_Å": 1.6, "r²SCAN_eV": {"double_zeta": 26.85, "triple_zeta": 26.09, "quadruple_zeta": 25.9}, "triple_over_quadruple_in_%": 0.7}, {"distance_Å": 2.0, "r²SCAN_eV": {"double_zeta": 4.372, "triple_zeta": 4.25, "quadruple_zeta": 4.22}, "triple_over_quadruple_in_%": 0.7}], "against_VASP": {"about": "How close VASP's PAW files can come. These are other runs than those above: r²SCAN without spin and with Fermi smearing of 0.3 eV, for the pair and its atoms, so that both codes treat spin and occupations alike. The values are free energies. VASP had its PBE-made files, a cubic box of 11 Å and the stated cutoff. Its error is against PySCF with all electrons, and includes those of its frozen cores, its overlapping spheres, its cutoff and its box, and that of PySCF's basis. The box's reached 3.5% in tests with Cs, at 3 eV. VASP's error is given as a percentage only where the all-electron repulsion is over 3 eV. A null is a run that didn't converge or finish, as VASP's may not where its spheres overlap far.", "values": [{"distance_Å": 1.2, "all_electrons_eV": 136.3, "VASP_eV": {"Os and Hg at 400 eV": 90.66, "Os_pv and Hg at 400 eV": 134.2, "Os_sv_GW and Hg_sv_GW at 900 eV": 153.5}, "error_in_%": {"Os and Hg at 400 eV": -33.5, "Os_pv and Hg at 400 eV": -1.5, "Os_sv_GW and Hg_sv_GW at 900 eV": 12.6}}, {"distance_Å": 1.3, "all_electrons_eV": 88.2, "VASP_eV": {"Os and Hg at 400 eV": 63.88, "Os_pv and Hg at 400 eV": 90.74, "Os_sv_GW and Hg_sv_GW at 900 eV": 96.91}, "error_in_%": {"Os and Hg at 400 eV": -27.6, "Os_pv and Hg at 400 eV": 2.9, "Os_sv_GW and Hg_sv_GW at 900 eV": 9.9}}, {"distance_Å": 1.4, "all_electrons_eV": 57.29, "VASP_eV": {"Os and Hg at 400 eV": 45.53, "Os_pv and Hg at 400 eV": 61.11, "Os_sv_GW and Hg_sv_GW at 900 eV": 61.22}, "error_in_%": {"Os and Hg at 400 eV": -20.5, "Os_pv and Hg at 400 eV": 6.7, "Os_sv_GW and Hg_sv_GW at 900 eV": 6.8}}, {"distance_Å": 1.5, "all_electrons_eV": 37.2, "VASP_eV": {"Os and Hg at 400 eV": 32.26, "Os_pv and Hg at 400 eV": 40.73, "Os_sv_GW and Hg_sv_GW at 900 eV": 38.92}, "error_in_%": {"Os and Hg at 400 eV": -13.3, "Os_pv and Hg at 400 eV": 9.5, "Os_sv_GW and Hg_sv_GW at 900 eV": 4.6}}, {"distance_Å": 1.6, "all_electrons_eV": 23.97, "VASP_eV": {"Os and Hg at 400 eV": 22.27, "Os_pv and Hg at 400 eV": 26.65, "Os_sv_GW and Hg_sv_GW at 900 eV": 24.8}, "error_in_%": {"Os and Hg at 400 eV": -7.1, "Os_pv and Hg at 400 eV": 11.2, "Os_sv_GW and Hg_sv_GW at 900 eV": 3.5}}, {"distance_Å": 1.8, "all_electrons_eV": 9.244, "VASP_eV": {"Os and Hg at 400 eV": 9.323, "Os_pv and Hg at 400 eV": 10.4, "Os_sv_GW and Hg_sv_GW at 900 eV": 9.489}, "error_in_%": {"Os and Hg at 400 eV": 0.9, "Os_pv and Hg at 400 eV": 12.6, "Os_sv_GW and Hg_sv_GW at 900 eV": 2.6}}, {"distance_Å": 2.0, "all_electrons_eV": 2.776, "VASP_eV": {"Os and Hg at 400 eV": 2.982, "Os_pv and Hg at 400 eV": 3.23, "Os_sv_GW and Hg_sv_GW at 900 eV": 2.847}}, {"distance_Å": 2.2, "all_electrons_eV": 0.139, "VASP_eV": {"Os and Hg at 400 eV": 0.286, "Os_pv and Hg at 400 eV": 0.338, "Os_sv_GW and Hg_sv_GW at 900 eV": 0.17}}, {"distance_Å": 2.4, "all_electrons_eV": -0.771, "VASP_eV": {"Os and Hg at 400 eV": -0.685, "Os_pv and Hg at 400 eV": -0.669, "Os_sv_GW and Hg_sv_GW at 900 eV": -0.746}}]}, "notes_on_the_results": {"doubts": ["At 2, 2.4, 2.6 Å a coupled-cluster amplitude is over 0.25, so one determinant describes the pair poorly, and MP2 and CCSD(T) are less sure there."]}, "run_times": ["a free atom's levels in PySCF, in r²SCAN and then Hartree–Fock, to choose its frozen core, 2 runs (1 atoms): 8 to 20 s each on 16 vCPUs (AMD EPYC).", "all-electron runs of a free atom in PySCF: a search of its configurations in r²SCAN, and then LDA, PBE0, ωB97M-V, Hartree–Fock, MP2 and CCSD(T), 2 runs (1 atoms): 48 to 340 s each on 16 vCPUs (Intel Xeon).", "all-electron runs of the pair at each distance in PySCF: a search of its configurations in r²SCAN, and then LDA, PBE0, ωB97M-V, Hartree–Fock, MP2 and CCSD(T) (2 atoms): 24,947 s on 32 vCPUs (Intel Xeon).", "a search of the pair's configurations, in all-electron Hartree–Fock in PySCF (2 atoms): 13,100 s on 32 vCPUs (Intel Xeon).", "all-electron runs of a free atom in PySCF, from each high-spin filling of its s and d orbitals: r²SCAN, LDA, PBE0, ωB97M-V, Hartree–Fock, MP2 and CCSD(T) (1 atoms): 631 s on 16 vCPUs (AMD EPYC).", "all-electron r²SCAN single points without spin in PySCF, of the pair and its atoms (2 atoms): 642 s on 16 vCPUs (AMD EPYC)."]}